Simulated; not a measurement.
{"film": "Mo", "face": "Mo(110)", "precursor": "MoO2(acac)2", "co_reactants": ["CH3CH(CH3)OH"], "abbreviations": {"Hacac": "acetylacetone (enol), C5H8O2", "acac": "acetylacetonate, C5H7O2"}, "about": "A calculated cycle of thermal atomic layer deposition (ALD), in growth on one face of the film itself, so it says nothing of nucleation on another material. Its values are calculated, and use a measurement only where they say so. The precursor and the process may never have been tried, and volatility wasn't calculated. * marks an adsorbed species, (g) a gas and (s) a solid. Formulas show which atoms are joined, and no multiple bonds.", "caveat": "In rev-vdW-DF2's tests of this slab with Cl, CO and an adatom, a finer k-mesh than the energies' moved an energy of adsorption by up to 0.03 eV (1.5%), a wider cell (where the site was the same) by 0.02 eV (0.8%), and more held layers by 0.02 eV (0.9%), where the percentages are of those energies' mean size.", "series": ["Thermal ALD on Mo(110) with CH3CH(CH3)OH, in which the metal's precursor changes", "Thermal ALD on Mo(110) from MoO2(acac)2, in which the co-reactant changes", "Thermal ALD from MoO2(acac)2 and CH3CH(CH3)OH, in which the film or its face changes"], "conditions": "MoO2(acac)2 at 10 Pa for 2 s, then CH3CH(CH3)OH at 100 Pa for 10 s, each followed by 5 s in vacuum.", "method": {"slab": "The slab was cut from the crystal at rev-vdW-DF2's lattice (a = 3.149 Å), and is 6.7 Å thick, with its lowest 50% of atoms held.", "dft": "Plane-wave PAW DFT in our DFT code. Each adsorbed fragment and each step was calculated alone on a slab about 11 to 14 Å wide. Learned potentials proposed poses and paths, and rev-vdW-DF2 gave the structures and the adsorbates' harmonic vibrations. r²SCAN+rVV10, optB88-vdW and RPBE are single points on those. optB88-vdW is close kin to rev-vdW-DF2, so their agreement shows little. RPBE has no dispersion, and can leave a molecule unbound on those structures, which acts as a false barrier to its landing, so its kinetics means little for bulky precursors.", "network": "The steps were listed by rule: the loss of each ligand, the scissions of small fragments, chosen transfers of H and of ligands, and the ways to volatile products. A step outside that list may be faster. A metal complex or silane that any of our cycles doses is taken only in the pose in which it lands, even where a step makes it on the face. Some have a form that is lower by 0.2 to about 2 eV, so such a step can be far too slow. A larger ligand breaks down only by the one or two routes that a rough search with the learned potential PET-MAD found easiest, and takes H in one order. That choice matters: for one Ru precursor, adding other cycles' carbon fragments cut the growth 7 to 600 times, and the precursor's own deposition thousands of times.", "rates": "Harmonic transition-state theory, on the adsorbates' own modes less a saddle's lowest, with those under 50 cm⁻¹ raised to that, and ideal gases with their full entropy. There's no tunnelling, and equivalent paths count once. Diffusion and a molecule's landing in its adsorbed state are assumed to have no barrier. An atom joins or leaves a solid, with no barrier, as a bare adatom. On a flat face a lone one usually lies well above the solid, so the last ligand may leave more easily at a real step or island. A metal atom can also do so with one of the face's O, as at a kink, and in a further run with one halogen. Either can give etching, which may or may not be real. Where DFT's layers of a compound film's own elements, or of Al or Zn, gather into islands, atoms also pass straight between those and the solids, which can speed etching as well as growth, though a step's values are a lone adatom's. Other atoms first have to leave theirs.", "simulation": "Our own mean-field rate equations, with 15 sites a nm² and nothing fitted to measurements, ran from the clean face for up to 100 cycles. Residues can go on building up for thousands, so even a growth that isn't marked as still changing may later fall, or stop. By-products never return, one with a metal, Si or B but no C or H leaves no faster than its vapour pressure in that functional allows (where it isn't also a reactant, and the calculated solids and 100 Pa of O2 can make it up; RPBE's is often many powers of ten above the others', and can give false etching), and the face keeps its structure. In a cycle, residues stay on top and block the face, and a solid that their chemical potentials favour is only noted. The precursor was also run by itself, on the steps that all its cycles on this face share, and once more with its metal's carbides, nitrides, oxides and phosphides free to grow and one atomic layer of the film within reach. Any carbon of its own can also become graphite, with no barrier, in a third such run, and in no other. In those three its own O, and its N except on a nitride, are crowded as its other fragments are. No other solid has a surface of its own, so the model can miss the growth of an oxide that ends a real window. The cycles ended sooner only where they repeated exactly, or were very slow to integrate. Any others are marked as still changing if their deposit varied by over 5% plus 0.005 atoms a nm² in the last 30, unless they swing. A swing's mean can depend on the time steps. Bare foreign adatoms that are under 1e-20 a site name no solid, unless the face also holds islands of them, or bare carbon chains.", "crowding": "A fragment's binding weakens as in DFT's layers of it, or of one with the same two or more atoms other than H, and steeply beyond the densest, which a small cell can make too sharp for a large ligand. Any other, and NH3, is raised by the layer's spreading pressure times its van der Waals footprint, and if it's volatile by at most its binding. Any attraction in DFT's layers is left out, unless single atoms gather into islands. A gas with a calculated vapour pressure counts as volatile above 1e-4 Pa, a sharp switch that can itself start or stop the growth. Only this cycle's own layers lend their curves, so another cycle on this face may crowd the same fragment differently. A molecule that may lie on top of the layer takes almost no room, so one that evaporates slowly can pile up past a layer. A metal complex's saddle is raised as its reactants are, and any other by the mean of its two sides. There are no hydrogen bonds between unlike species, so NH3 and H2O are hindered too much. In 5678 of our rev-vdW-DF2 calculations of a fragment or a saddle in a layer of another, made after this rule was chosen, the mean rise was 0.52 eV, and 0.80 eV by this rule, whose mean error was 0.50 eV (77% of the rises' mean size). 40% of those layers were of O, CO, Cl or F, and 75% on pure metals. A full layer can jam, since a step's products need their whole size in it, which can give a false lack of growth. Growth can be very sensitive to those sizes: making one residue 7% smaller cut one cycle's a hundredfold, and giving fragments that differ only in H their own sizes, in place of one, moved some onsets by over 200 K, in several functionals alike. The model also assumes that H crowds only H, that bare metal atoms crowd only each other, that a co-reactant's own O, N, halogen, Si, B, Al or Zn species crowd only each other (but for O beside a halide or oxide precursor), and that all the rest crowd each other. In DFT's layers those groups do crowd each other. The assumption stands in for a real layer's defects and for reactions on top of it, so the groups' amounts can add up to more than a real face holds. One further run has a single group. Where a layer was calculated in two cells, and its lone fragment binds more strongly in the wider one than in the narrower, that gain is left out, as is any smaller repulsion."}, "checks_against_measurements": ["This model missed our pass mark against published processes (70% of each outcome right, and temperatures within 50 K, better than guessing their median and 75% in order). So did an earlier version, whose cases guided its changes. It ran at its own doses, on flat faces, and is fitted to no case, but wasn't built blind to any. Growth counted, self-limited or not, at any temperature that the paper tried, unless one foreign solid stayed favoured. The figures are rev-vdW-DF2's. Its new cases are too few for a pass. Of 6 processes that grew the metal, it grew it in 3, but all of those are just old cases with one more dose. In 6 that grew an oxide or a nitride, it grew no metal, but nothing else either. For 7 precursors, its temperatures of decomposition were a mean 219 K from the published ones (42% of the absolute temperature; +162 K with its sign), or 120 K (23%; +40 K) if their carbon can become graphite, against 85 K for guessing their median. Many of the published ones are only upper bounds, and one is disputed. On the old cases, which are no test of the changes, it grew the metal in 19 of the 24 that did (RPBE in 4, and rev-vdW-DF2 in 2 if every adsorbate crowds every other), and wrongly in 3 of the 11 that didn't. It was off by 78 K (16%; +58 K) in 18 lowest reported temperatures of growth, against 47 K for guessing, and by 267 K (50%; +255 K) in 8 of decomposition, or 126 K (24%; +37 K) with graphite, against 86 K. Temperatures outside 50 to 650 °C count as those ends, and without graphite 9 of the 15 precursors didn't decompose below 650 °C. Most of the processes that grew the metal burn the ligands of Ru, Rh or Ir, and none confirms the model's growth from a chloride, or of a silicide or an aluminide.", "Every one was too far uphill in every method, so the methods' spread doesn't show this error. VASP repeated three of them in all but RPBE, and was a further 0.05 to 0.36 eV uphill (2% to 13% of the error). In rev-vdW-DF2, 93 differences between them of over 0.3 eV (5.1 on average) were 15% off, and 95% had the right sign. So rev-vdW-DF2 missed our pass mark (0.5 eV and 15%). For 3 that burn two precursors' ligands, the mean absolute error was 5.53 eV (8.9% of the mean size) in rev-vdW-DF2, 4.46 (7.1%) in r²SCAN+rVV10, 5.67 (9.1%) in optB88-vdW and 4.88 (7.8%) in RPBE. So rev-vdW-DF2 missed our pass mark (the same).", "Against 15 barriers of small molecules on Ru, Rh, Ir and NiAl, derived from measurements (three are those of functionals that match molecular beams, one of them RPBE), the mean absolute error was 0.41 eV (46% of the mean size) in rev-vdW-DF2, 0.50 (55%) in r²SCAN+rVV10, 0.35 (39%) in optB88-vdW and 0.16 (18%) in RPBE. On average rev-vdW-DF2 put the 7 from the gas 0.56 eV (77%) too low, the 5 splittings on the surface 0.29 eV (31%) too low and the 3 recombinations 0.28 eV (22%) too high. In rev-vdW-DF2, 29 differences between them of over 0.2 eV (0.87 on average) were 58% off, and 86% had the right sign. So rev-vdW-DF2 missed our pass mark (0.2 eV and 25%, with differences under 50% off and 85% right in sign). RPBE met it. Trends between faces are barely tested. No measured case had a halogen, a precursor or a large ligand, or was on Mo or a silicide.", "Against 9 binding energies of H, O and small molecules on Ru, Rh and Ir, derived from measurements, the mean absolute error was 0.33 eV (29% of the mean size) in rev-vdW-DF2, 0.49 (43%) in r²SCAN+rVV10, 0.33 (29%) in optB88-vdW and 0.29 (25%) in RPBE. In rev-vdW-DF2, all of them were too strong. RPBE's error is mostly that of NH₃ and two alkanes, which it binds too weakly or not at all. In rev-vdW-DF2, 7 differences between them of over 0.2 eV (0.61 on average) were 25% off, and 100% had the right sign. So rev-vdW-DF2 missed our pass mark (0.2 eV and 25%, with differences under 50% off and 85% right in sign). Trends between faces are barely tested. No measured case had a halogen, a precursor or a large ligand, or was on Mo or a compound."], "this_network": {"fragments": 105, "steps": {"with a saddle": 195, "with no saddle on their lowest proposed path": 2, "with an estimated top": 8}, "layers": 11}, "how_steps_are_given": "Each functional's list is the reaction energy and the barrier (electronic, in eV), and log10 of the rate constant per second at 200, 300 and 400 °C. All are for the bare face, and count from reactants that lie apart, so crowding changes them. A rate is the constant times each reactant's coverage, and a landing's is for one site at its dose's pressure. The bonds and the prefactor are rev-vdW-DF2's, and the prefactor goes with the electronic barrier at 300 °C. The lists of fastest steps rank only scissions, chosen transfers and desorption, and not additions or most other reverse steps, which may be faster.", "cycle": {"simulation": "rev-vdW-DF2's at 400 °C", "outcome": "no growth of Mo, with solid C favoured", "route": "A closed route for one unit of film, which doesn't run at any useful rate. It's pieced together from the commonest steps in any of that simulation's cycles, with a preference for taking up a co-reactant and for ordinary by-products.", "net": {"reaction": "MoO2(acac)2(g) + CH3CH(CH3)OH(g) → Mo(s) + CH3C(CH3)O(g) + 4 CH3CHO(g) + 2 CO(g)", "electronic energy, and free energy at 200, 300 and 400 °C with each gas at 1 bar, in eV": {"rev-vdW-DF2": [6.16, 1.55, 0.69, -0.16], "r²SCAN+rVV10": [6.71, 2.1, 1.24, 0.39], "optB88-vdW": [6.28, 1.66, 0.81, -0.04], "RPBE": [4.58, -0.03, -0.89, -1.74]}, "agreement": "The functionals disagree on the sign at 300 °C, where they differ by up to 2.13 eV, or 235% of its mean size.", "by_other_methods": {"about": "Enthalpy at 298 K, partly from measurement. The gases and the solid's free atoms are in each method, in Gaussians, with rev-vdW-DF2's vibrations. The atoms condense by their elements' measured enthalpies of sublimation (CRC Handbook, 2000), and a compound forms from its elements in rev-vdW-DF2. It has no spin–orbit coupling, whose lowering of a heavy atom would put deposition further downhill. No rate or simulation uses it. Against the tabulated enthalpies of 12 reductions of gaseous halides and oxides by H₂, the mean absolute error was 0.46 eV (20% of the mean size) in ωB97M-V, 0.55 (23%) in ωB97M(2) and 0.35 (15%) in CCSD(T). So ωB97M-V missed our pass mark (0.5 eV and 15%). On the 26 reactions by which the slabs' methods were checked, the mean absolute error was 0.72 eV (21% of the mean size) in ωB97M-V, 0.85 (25%) in ωB97M(2) and 0.32 (9.4%) in CCSD(T). On the 3 that burn ligands, the mean absolute error was 1.68 eV (2.7% of the mean size) in ωB97M-V, 1.68 (2.7%) in ωB97M(2) and 0.32 (2.1%) in CCSD(T) (on the 1 that gave a value). No scored case had Rh or Ir.", "enthalpy_at_25_°C_eV": {"CCSD(T)": 3.94, "ωB97M-V": 3.48, "ωB97M(2)": 4.4}}}, "doses": [{"dose": "MoO2(acac)2", "sum": "MoO2(acac)2(g) + 2 H* → Mo(s) + 4 CH3CHO(g) + C2* + 2 O*", "steps": [{"step": "MoO2(acac)2(g) → MoO2(acac)2*", "rev-vdW-DF2": [-6.0, 0.0, 3.7, 3.6, 3.6], "r²SCAN+rVV10": [-6.67, 0.0, 3.7, 3.6, 3.6], "optB88-vdW": [-5.95, 0.0, 3.7, 3.6, 3.6], "RPBE": [-2.74, 0.0, 3.7, 3.6, 3.6]}, {"step": "MoO2(acac)2* → MoO2(acac)* + acac*", "rev-vdW-DF2": [0.04, 12.0, 12.1, 12.2], "r²SCAN+rVV10": [-1.7, 0.09, 11.5, 11.7, 11.8], "optB88-vdW": [-1.32, 0.04, 12.1, 12.2, 12.3], "RPBE": [-0.49, 0.23, 10.1, 10.5, 10.8], "bonds_at_the_saddle": "Mo–O 2.63 Å", "log10_prefactor": 12.5}, {"step": "MoO2(acac)* → MoO(acac)* + O*", "rev-vdW-DF2": [-0.91, 0.22, 10.4, 10.9, 11.3], "r²SCAN+rVV10": [-0.95, 0.3, 9.6, 10.2, 10.7], "optB88-vdW": [-1.0, 0.12, 11.5, 11.8, 12.0], "RPBE": [-1.32, 0.0, 13.0, 13.1, 13.1], "bonds_at_the_saddle": "Mo–O 2.63 Å", "log10_prefactor": 12.9}, {"step": "MoO(acac)* → MoO* + acac*", "rev-vdW-DF2": [0.57, 0.98, 2.5, 4.3, 5.6], "r²SCAN+rVV10": [0.58, 1.04, 1.8, 3.7, 5.1], "optB88-vdW": [0.51, 0.91, 3.1, 4.8, 6.0], "RPBE": [0.62, 1.09, 1.2, 3.3, 4.7], "bonds_at_the_saddle": "Mo–O 2.86 Å", "log10_prefactor": 12.9}, {"step": "MoO* → Mo(s) + O*, as at a kink, with no saddle by assumption", "reaction_energy_eV": {"rev-vdW-DF2": -1.58, "r²SCAN+rVV10": -1.63, "optB88-vdW": -1.51, "RPBE": -1.52}}, {"step": "acac* → CH3C(CH)O* + CH3CO*", "times": "4", "rev-vdW-DF2": [-0.4, 0.47, 8.3, 9.2, 9.8], "r²SCAN+rVV10": [-0.48, 0.45, 8.5, 9.3, 9.8], "optB88-vdW": [-0.31, 0.49, 8.1, 9.0, 9.6], "RPBE": [-0.47, 0.41, 8.9, 9.7, 10.2], "bonds_at_the_saddle": "C–C 1.96 Å", "log10_prefactor": 13.3}, {"step": "CH3C(CH)O* → CH3C(C)O* + H*", "times": "4", "rev-vdW-DF2": [-0.32, 0.7, 6.7, 7.8, 8.6], "r²SCAN+rVV10": [-0.37, 0.74, 6.2, 7.5, 8.3], "optB88-vdW": [-0.32, 0.73, 6.4, 7.6, 8.5], "RPBE": [-0.32, 0.69, 6.8, 7.9, 8.7], "bonds_at_the_saddle": "C–H 1.56 Å", "log10_prefactor": 14.0}, {"step": "CH3C(C)O* → CH2C(C)O* + H*", "times": "4", "rev-vdW-DF2": [-0.24, 0.56, 8.0, 8.8, 9.4], "r²SCAN+rVV10": [-0.32, 0.56, 8.1, 8.9, 9.4], "optB88-vdW": [-0.2, 0.65, 7.1, 8.0, 8.7], "RPBE": [-0.05, 0.74, 6.1, 7.2, 8.0], "bonds_at_the_saddle": "C–H 1.51 Å", "log10_prefactor": 13.8}, {"step": "CH2C(C)O* → CHC(C)O* + H*", "times": "2", "rev-vdW-DF2": [0.09, 1.0, 4.0, 5.5, 6.7], "r²SCAN+rVV10": [0.02, 1.05, 3.5, 5.2, 6.3], "optB88-vdW": [0.2, 1.1, 2.9, 4.6, 5.9], "RPBE": [0.22, 1.14, 2.5, 4.4, 5.6], "bonds_at_the_saddle": "C–H 1.67 Å", "log10_prefactor": 14.4}, {"step": "CHC(C)O* → CCO* + CH*", "times": "2", "rev-vdW-DF2": [-0.78, 0.52, 7.9, 8.9, 9.5], "r²SCAN+rVV10": [-0.86, 0.51, 8.0, 8.9, 9.6], "optB88-vdW": [-0.8, 0.52, 7.9, 8.8, 9.5], "RPBE": [-0.98, 0.49, 8.2, 9.1, 9.7], "bonds_at_the_saddle": "C–C 1.98 Å", "log10_prefactor": 13.4}, {"step": "CH2C(C)O* + CCO* → CH2C(O)CC(C)O*", "times": "2", "rev-vdW-DF2": [0.4, 1.05, 1.8, 3.8, 5.2], "r²SCAN+rVV10": [0.35, 1.18, 0.4, 2.6, 4.2], "optB88-vdW": [0.44, 1.03, 2.0, 4.0, 5.3], "RPBE": [0.71, 1.01, 2.2, 4.1, 5.5], "bonds_at_the_saddle": "C–C 1.93 Å", "log10_prefactor": 13.0}, {"step": "CH* → C* + H*", "times": "2", "rev-vdW-DF2": [-0.01, 1.11, 2.3, 4.2, 5.5], "r²SCAN+rVV10": [-0.03, 1.18, 1.5, 3.5, 4.9], "optB88-vdW": [0.04, 1.17, 1.6, 3.6, 5.0], "RPBE": [0.16, 1.24, 0.9, 3.0, 4.5], "bonds_at_the_saddle": "C–H 1.53 Å", "log10_prefactor": 13.9}, {"step": "CH2C(O)CC(C)O* + H* → CH2C(O)CC(CH)O*", "times": "2", "rev-vdW-DF2": [0.36, 0.5, 2.7, 4.2], "r²SCAN+rVV10": [0.43, 1.29, -0.8, 1.6, 3.3], "optB88-vdW": [0.36, 1.18, 0.3, 2.5, 4.1], "RPBE": [0.34, 1.15, 0.7, 2.8, 4.3], "bonds_at_the_saddle": "C–H 1.52 Å", "log10_prefactor": 12.9}, {"step": "CH2C(O)CC(CH)O* + H* → CH3C(O)CC(CH)O*", "times": "2", "rev-vdW-DF2": [-0.01, 0.86, 3.8, 5.4, 6.5], "r²SCAN+rVV10": [0.07, 0.98, 2.5, 4.4, 5.7], "optB88-vdW": [-0.07, 0.89, 3.5, 5.2, 6.4], "RPBE": [-0.18, 0.82, 4.2, 5.7, 6.8], "bonds_at_the_saddle": "C–H 1.51 Å", "log10_prefactor": 13.0}, {"step": "CH3C(O)CC(CH)O* + H* → CH3C(O)CC(CH2)O*", "times": "2", "rev-vdW-DF2": [0.21, 1.05, 1.7, 3.7, 5.1], "r²SCAN+rVV10": [0.36, 1.2, 0.1, 2.4, 4.0], "optB88-vdW": [0.07, 1.06, 1.7, 3.7, 5.1], "RPBE": [0.0, 1.0, 2.3, 4.2, 5.6], "bonds_at_the_saddle": "C–H 1.62 Å", "log10_prefactor": 13.0}, {"step": "CH3C(O)CC(CH2)O* + H* → CH3C(O)CC(CH3)O*", "times": "2", "rev-vdW-DF2": [0.85, 3.9, 5.5, 6.7], "r²SCAN+rVV10": [0.31, 0.93, 3.1, 4.8, 6.1], "optB88-vdW": [0.15, 0.88, 3.6, 5.2, 6.4], "RPBE": [-0.01, 0.84, 4.1, 5.6, 6.8], "bonds_at_the_saddle": "C–H 1.45 Å", "log10_prefactor": 13.0}, {"step": "CH3C(O)CC(CH3)O* + H* → acac*", "times": "2", "rev-vdW-DF2": [0.52, 1.01, 2.0, 3.8, 5.2], "r²SCAN+rVV10": [0.54, 0.95, 2.5, 4.3, 5.6], "optB88-vdW": [0.47, 1.07, 1.3, 3.3, 4.7], "RPBE": [0.58, 0.4, 2.5, 4.0], "bonds_at_the_saddle": "C–H 1.56 Å", "log10_prefactor": 12.7}, {"step": "CH3CO* + H* → CH3CHO*", "times": "4", "rev-vdW-DF2": [0.57, 0.86, 3.8, 5.5, 6.6], "r²SCAN+rVV10": [0.6, 0.92, 3.3, 5.0, 6.2], "optB88-vdW": [0.55, 0.87, 3.8, 5.4, 6.6], "RPBE": [0.52, 0.82, 4.2, 5.8, 6.9], "bonds_at_the_saddle": "C–H 1.57 Å", "log10_prefactor": 13.1}, {"step": "CH3CHO* → CH3CHO(g)", "times": "4", "rev-vdW-DF2": [2.13, 2.13, -4.5, -0.7, 2.0], "r²SCAN+rVV10": [2.4, 2.4, -7.4, -3.1, 0.0], "optB88-vdW": [2.1, 2.1, -4.2, -0.4, 2.3], "RPBE": [1.13, 1.13, 6.1, 8.1, 9.5], "log10_prefactor": 18.1}, {"step": "2 C* → C2*", "rev-vdW-DF2": [-0.13, 1.65, -4.3, -1.3, 0.9], "r²SCAN+rVV10": [-0.1, 1.72, -5.0, -1.9, 0.4], "optB88-vdW": [-0.21, -3.5, -0.6, 1.4], "RPBE": [-0.35, 1.39, -1.5, 1.1, 2.8], "bonds_at_the_saddle": "C–C 2.06 Å", "log10_prefactor": 13.2}]}, {"dose": "CH3CH(CH3)OH", "sum": "CH3CH(CH3)OH(g) + C2* + 2 O* → CH3C(CH3)O(g) + 2 CO(g) + 2 H*", "steps": [{"step": "CH3CH(CH3)OH(g) → CH3CH(CH3)OH*", "rev-vdW-DF2": [-1.03, 0.0, 5.0, 5.0, 4.9], "r²SCAN+rVV10": [-1.19, 0.0, 5.0, 5.0, 4.9], "optB88-vdW": [-1.08, 0.0, 5.0, 5.0, 4.9], "RPBE": [-0.13, 0.0, 2.0, 1.9, 1.9]}, {"step": "CH3CH(CH3)OH* → CH3CH(CH3)O* + H*", "rev-vdW-DF2": [-1.58, 0.28, 11.7, 12.0, 12.1], "r²SCAN+rVV10": [-1.7, 0.29, 11.6, 11.9, 12.1], "optB88-vdW": [-1.6, 0.3, 11.5, 11.8, 12.0], "RPBE": [-1.34, 0.37, 10.8, 11.2, 11.5], "bonds_at_the_saddle": "O–H 1.18 Å", "log10_prefactor": 14.4}, {"step": "CH3CH(CH3)O* → CH3C(CH3)O* + H*", "rev-vdW-DF2": [0.02, 0.81, 5.9, 7.1, 8.0], "r²SCAN+rVV10": [-0.02, 0.83, 5.6, 6.9, 7.8], "optB88-vdW": [0.09, 0.9, 4.9, 6.2, 7.3], "RPBE": [0.21, 0.97, 4.2, 5.7, 6.8], "bonds_at_the_saddle": "C–H 1.57 Å", "log10_prefactor": 14.2}, {"step": "CH3C(CH3)O* → CH3C(CH3)O(g)", "rev-vdW-DF2": [1.91, 1.91, -1.8, 1.7, 4.1], "r²SCAN+rVV10": [2.15, 2.15, -4.3, -0.3, 2.4], "optB88-vdW": [1.95, 1.95, -2.1, 1.4, 3.9], "RPBE": [0.7, 0.7, 11.2, 12.4, 13.1], "log10_prefactor": 18.6}, {"step": "C2* → 2 C*", "rev-vdW-DF2": [0.13, 1.78, -5.2, -2.0, 0.3], "r²SCAN+rVV10": [0.1, 1.82, -5.6, -2.3, 0.1], "optB88-vdW": [0.21, 1.78, -5.1, -1.9, 0.4], "RPBE": [0.35, 1.74, -4.7, -1.5, 0.7], "bonds_at_the_saddle": "C–C 2.06 Å", "log10_prefactor": 13.7}, {"step": "C* + O* → CO*", "times": "2", "rev-vdW-DF2": [1.73, 2.56, -13.8, -9.0, -5.7], "r²SCAN+rVV10": [1.88, 2.79, -16.1, -11.0, -7.4], "optB88-vdW": [1.71, 2.54, -13.5, -8.8, -5.5], "RPBE": [1.4, 2.42, -12.3, -7.8, -4.7], "bonds_at_the_saddle": "C–O 1.88 Å", "log10_prefactor": 13.5}, {"step": "CO* → CO(g)", "times": "2", "rev-vdW-DF2": [1.97, 1.97, -4.7, -1.1, 1.4], "r²SCAN+rVV10": [2.17, 2.17, -6.7, -2.8, -0.1], "optB88-vdW": [1.91, 1.91, -4.0, -0.5, 1.8], "RPBE": [1.45, 1.45, 0.9, 3.5, 5.3], "log10_prefactor": 16.2}]}]}, "competing_reactions": {"fastest_steps_of_each_reactant_and_ligand": {"MoO2(acac)2*": [{"step": "MoO2(acac)2* → MoO2(acac)* + acac*", "values": "as above"}, {"step": "MoO2(acac)2* → MoO(acac)2* + O*", "rev-vdW-DF2": [10.6, 10.9, 11.2], "r²SCAN+rVV10": [-1.76, 0.24, 10.1, 10.5, 10.8], "optB88-vdW": [-1.47, 0.2, 10.5, 10.8, 11.1], "RPBE": [-0.64, 0.46, 7.7, 8.5, 9.1], "bonds_at_the_saddle": "Mo–O 2.32 Å", "log10_prefactor": 12.6}, {"step": "MoO2(acac)2* → MoO2(CH3C(O)CC(CH3)O)(acac)* + H*", "rev-vdW-DF2": [7.8, 8.7, 9.3], "r²SCAN+rVV10": [-1.36, 0.68, 6.9, 7.9, 8.6], "optB88-vdW": [-0.97, 0.68, 6.9, 7.9, 8.7], "RPBE": [0.07, 0.7, 6.6, 7.7, 8.5], "bonds_at_the_saddle": "C–H 1.57 Å", "log10_prefactor": 13.9}, {"step": "MoO2(acac)2* → MoO2(acac)2(g)", "rev-vdW-DF2": [6.0, 6.0, -42.7, -31.5, -23.7], "r²SCAN+rVV10": [6.67, 6.67, -49.8, -37.4, -28.7], "optB88-vdW": [5.95, 5.95, -42.2, -31.1, -23.3], "RPBE": [2.74, 2.74, -8.0, -2.9, 0.7], "log10_prefactor": 21.3}], "CH3CH(CH3)OH*": [{"step": "CH3CH(CH3)OH* → CH3CH(CH3)O* + H*", "values": "as above"}, {"step": "CH3CH(CH3)OH* → CH3CH(CH3)OH(g)", "rev-vdW-DF2": [1.03, 1.03, 6.5, 8.3, 9.5], "r²SCAN+rVV10": [1.19, 1.19, 4.8, 6.8, 8.2], "optB88-vdW": [1.08, 1.08, 5.9, 7.8, 9.1], "RPBE": [0.13, 0.13, 13.0, 13.1, 13.1], "log10_prefactor": 17.3}, {"step": "CH3CH(CH3)OH* → CH3CH(CH2)OH* + H*", "rev-vdW-DF2": [-0.52, 0.69, 6.6, 7.6, 8.3], "r²SCAN+rVV10": [-0.64, 0.69, 6.6, 7.6, 8.3], "optB88-vdW": [-0.44, 0.77, 5.8, 6.9, 7.7], "RPBE": [-0.16, 0.97, 3.6, 5.1, 6.2], "bonds_at_the_saddle": "C–H 1.54 Å", "log10_prefactor": 13.7}], "acac*": [{"step": "acac* → CH3CCHC(CH3)O* + O*", "rev-vdW-DF2": [-1.75, 0.35, 10.2, 10.7, 11.1], "r²SCAN+rVV10": [-1.87, 0.32, 10.5, 11.0, 11.3], "optB88-vdW": [-1.69, 0.42, 9.4, 10.1, 10.6], "RPBE": [0.46, 9.0, 9.7, 10.2], "bonds_at_the_saddle": "C–O 1.85 Å", "log10_prefactor": 13.8}, {"step": "acac* → CH3C(O)CC(CH3)O* + H*", "rev-vdW-DF2": [-0.52, 0.48, 9.3, 10.0, 10.5], "r²SCAN+rVV10": [-0.54, 0.42, 10.0, 10.6, 11.0], "optB88-vdW": [-0.47, 0.6, 8.1, 9.0, 9.6], "RPBE": [-0.58, 0.58, 8.3, 9.2, 9.8], "bonds_at_the_saddle": "C–H 1.56 Å", "log10_prefactor": 14.3}, {"step": "acac* → CH3C(CH)O* + CH3CO*", "values": "as above"}]}, "the_precursor_alone": {"about": "One dose and purge of the precursor on the clean face at 400 °C, in rev-vdW-DF2's simulation.", "gases_given_off_less_taken_up_per_nm2": {"H2(g)": 6.5, "MoO2(acac)2(g)": -0.93, "CO(g)": 0.32}, "left_on_each_nm2": {"O*": 5.2, "C2*": 4.1, "C*": 0.69}, "one_of_its_routes": "MoO2(acac)2(g) → Mo(s) + 7 H2(g) + 5 C2* + 6 O*", "steps": [{"step": "MoO2(acac)2(g) → MoO2(acac)2*", "values": "as above"}, {"step": "MoO2(acac)2* → MoO2(acac)* + acac*", "values": "as above"}, {"step": "MoO2(acac)* → MoO(acac)* + O*", "values": "as above"}, {"step": "MoO(acac)* → MoO* + acac*", "values": "as above"}, {"step": "acac* → CH3C(O)CC(CH3)O* + H*", "times": "2", "values": "as above"}, {"step": "CH3C(O)CC(CH3)O* → CH3CCC(CH3)O* + O*", "times": "2", "rev-vdW-DF2": [-1.7, 0.3, 9.8, 10.3, 10.7], "r²SCAN+rVV10": [-1.89, 0.22, 10.7, 11.1, 11.3], "optB88-vdW": [0.32, 9.7, 10.2, 10.6], "RPBE": [-1.64, 0.47, 8.0, 8.9, 9.4], "bonds_at_the_saddle": "C–O 1.88 Å", "log10_prefactor": 13.0}, {"step": "CH3CCC(CH3)O* → CH3CCCCH3* + O*", "times": "2", "rev-vdW-DF2": [-1.42, 0.23, 10.9, 11.2, 11.5], "r²SCAN+rVV10": [-1.5, 0.27, 10.5, 11.0, 11.3], "optB88-vdW": [-1.4, 0.22, 11.0, 11.3, 11.6], "RPBE": [-1.36, 0.24, 10.8, 11.2, 11.5], "bonds_at_the_saddle": "C–O 1.80 Å", "log10_prefactor": 13.3}, {"step": "CH3CCCCH3* → CH3CCCCH2* + H*", "times": "2", "rev-vdW-DF2": [-0.1, 0.6, 7.8, 8.7, 9.3], "r²SCAN+rVV10": [-0.15, 0.62, 7.5, 8.5, 9.1], "optB88-vdW": [-0.08, 0.67, 7.0, 8.0, 8.8], "RPBE": [-0.01, 0.68, 6.9, 8.0, 8.7], "bonds_at_the_saddle": "C–H 1.60 Å", "log10_prefactor": 13.9}, {"step": "CH3CCCCH2* → CH3CCCCH* + H*", "times": "2", "rev-vdW-DF2": [-0.72, 0.41, 9.8, 10.4, 10.7], "r²SCAN+rVV10": [-0.86, 0.34, 10.6, 11.0, 11.2], "optB88-vdW": [-0.63, 0.53, 8.5, 9.3, 9.8], "RPBE": [-0.56, 0.56, 8.2, 9.0, 9.6], "bonds_at_the_saddle": "C–H 1.46 Å", "log10_prefactor": 13.9}, {"step": "CH3CCCCH* → CH2CCCCH* + H*", "times": "2", "rev-vdW-DF2": [0.05, 0.62, 7.6, 8.5, 9.2], "r²SCAN+rVV10": [0.02, 0.64, 7.3, 8.3, 9.0], "optB88-vdW": [0.07, 0.69, 6.9, 7.9, 8.7], "RPBE": [0.15, 0.73, 6.5, 7.6, 8.4], "bonds_at_the_saddle": "C–H 1.58 Å", "log10_prefactor": 14.0}, {"step": "CH2CCCCH* → CHCCCCH* + H*", "times": "2", "rev-vdW-DF2": [-0.5, 0.52, 8.6, 9.3, 9.8], "r²SCAN+rVV10": [-0.64, 0.45, 9.3, 9.9, 10.3], "optB88-vdW": [-0.39, 0.67, 7.0, 8.0, 8.7], "RPBE": [-0.34, 0.69, 6.8, 7.8, 8.5], "bonds_at_the_saddle": "C–H 1.46 Å", "log10_prefactor": 13.8}, {"step": "CHCCCCH* → CHCCC* + CH*", "times": "2", "rev-vdW-DF2": [-0.7, 0.53, 8.0, 9.0, 9.6], "r²SCAN+rVV10": [-0.81, 0.53, 8.1, 9.0, 9.7], "optB88-vdW": [-0.76, 0.51, 8.2, 9.1, 9.7], "RPBE": [-0.75, 0.52, 8.1, 9.0, 9.7], "bonds_at_the_saddle": "C–C 1.97 Å", "log10_prefactor": 13.6}, {"step": "CHCCC* → CHC* + C2*", "times": "2", "rev-vdW-DF2": [-0.93, 0.56, 7.3, 8.3, 9.0], "r²SCAN+rVV10": [-1.02, 0.61, 6.8, 7.9, 8.7], "optB88-vdW": [-0.99, 0.56, 7.4, 8.4, 9.1], "RPBE": [-0.98, 0.57, 7.2, 8.2, 9.0], "bonds_at_the_saddle": "C–C 1.91 Å", "log10_prefactor": 13.3}, {"step": "CHC* → C2* + H*", "times": "2", "rev-vdW-DF2": [-0.15, 1.0, 3.8, 5.5, 6.6], "r²SCAN+rVV10": [-0.21, 1.02, 3.6, 5.3, 6.5], "optB88-vdW": [-0.14, 1.05, 3.3, 5.1, 6.3], "RPBE": [-0.1, 1.05, 3.3, 5.0, 6.3], "bonds_at_the_saddle": "C–H 1.39 Å", "log10_prefactor": 14.3}, {"step": "MoO* → Mo(s) + O*, as at a kink, with no saddle by assumption", "values": "as above"}, {"step": "CH* → C* + H*", "times": "2", "values": "as above"}, {"step": "2 C* → C2*", "values": "as above"}, {"step": "2 H* → H2*, with no saddle by assumption", "times": "7", "note": "Many starts of H2* fell apart as they relaxed on the learned potential PET-MAD, so the simulation lets it split and rejoin with no saddle, beside any path that has one. DFT didn't test that.", "reaction_energy_eV": {"rev-vdW-DF2": 1.01, "r²SCAN+rVV10": 1.13, "optB88-vdW": 0.99, "RPBE": 0.95}}, {"step": "H2* → H2(g)", "times": "7", "rev-vdW-DF2": [0.4, 0.4, 10.5, 11.1, 11.6], "r²SCAN+rVV10": [0.49, 0.49, 9.5, 10.3, 10.9], "optB88-vdW": [0.35, 0.35, 11.0, 11.6, 11.9], "RPBE": [0.21, 0.21, 12.6, 12.8, 13.0], "log10_prefactor": 14.7}]}, "by_thermodynamics": {"about": "Each reactant's most favourable overall reaction by itself or with the film, whatever its rate, among the calculated solids and this network's gases, by rev-vdW-DF2's free energy at 300 °C.", "MoO2(acac)2": {"reaction": "22 Mo(s) + MoO2(acac)2(g) → 10 Mo2C(s) + 3 MoO2(s) + 7 H2(g)", "electronic energy, and free energy at 200, 300 and 400 °C with each gas at 1 bar, in eV": {"rev-vdW-DF2": [-9.83, -14.19, -14.71, -15.26], "r²SCAN+rVV10": [-9.15, -13.51, -14.02, -14.58], "optB88-vdW": [-9.86, -14.22, -14.74, -15.29], "RPBE": [-4.79, -9.15, -9.66, -10.22]}, "agreement": "The functionals agree on the sign at 300 °C, where they differ by up to 5.08 eV, or 38% of its mean size."}, "CH3CH(CH3)OH": {"reaction": "13/2 Mo(s) + CH3CH(CH3)OH(g) → 3 Mo2C(s) + 1/2 MoO2(s) + 4 H2(g)", "electronic energy, and free energy at 200, 300 and 400 °C with each gas at 1 bar, in eV": {"rev-vdW-DF2": [-1.43, -3.79, -4.09, -4.41], "r²SCAN+rVV10": [-0.98, -3.34, -3.64, -3.96], "optB88-vdW": [-1.47, -3.83, -4.13, -4.45], "RPBE": [-0.16, -2.52, -2.82, -3.14]}, "agreement": "The functionals agree on the sign at 300 °C, where they differ by up to 1.31 eV, or 36% of its mean size."}}, "decomposition_in_the_gas": {"method": "Single points in Gaussian bases in our DFT code, on PBE0-D3(BJ) structures, for the single steps that a search with the learned potential OrbMol-v2 found likeliest. Saddles have transition-state theory's rates, and bonds that break without one a ceiling, from rejoining at every collision. The rates are for 10 Pa of the vapour in 100 Pa of N2, and are forward ones alone, so less is lost where the products rejoin. Surfaces, chains and routes of several steps aren't counted, and can be far faster. Against 5 measured rates of silanes' and aluminium alkyls' eliminations at high pressure, the rates were off by a mean factor of 18.1 in ωB97M-V, 19.8 in PBE0-D3(BJ) and 86.0 in r²SCAN-D4. As free-energy barriers, in ωB97M-V, 8 differences between them of over 0.2 eV (0.68 on average) were 29% off, and 100% had the right sign. So ωB97M-V missed our pass mark (tenfold, with differences under 50% off and 85% right in sign). No transition metal's rate was checked, nor the slowing at low pressure. These rates aren't in the simulation.", "MoO2(acac)2": {"fastest_at_400_°C": "MoO2(acac)2 → MoO2(CH3C(O)CHC(CH2)O) + Hacac", "log10 of the calculated channels' forward rate per second at 200, 300 and 400 °C": {"ωB97M-V": [-7.6, -4.1, -1.4], "PBE0-D3(BJ)": [-6.2, -2.9, -0.6], "r²SCAN-D4": [-5.9, -2.7, -0.4], "ωB97M(2)": [-8.1, -4.5, -2.0], "CCSD(T)": [-8.0, -4.4, -1.9]}}, "CH3CH(CH3)OH": {"fastest_at_400_°C": "CH3CH(CH3)OH → CH3CHCH2 + H2O", "log10 of the calculated channels' forward rate per second at 200, 300 and 400 °C": {"ωB97M-V": [-16.1, -10.9, -7.3], "PBE0-D3(BJ)": [-15.7, -10.5, -6.9], "r²SCAN-D4": [-14.0, -9.2, -5.6], "ωB97M(2)": [-16.6, -11.3, -7.6], "CCSD(T)": [-16.9, -11.6, -7.8]}}}}, "simulated_growth": {"about": "Simulated every 25 °C. Growth is the metal's atoms a nm² in the last cycle, and counts from 0.15. It's unlimited, as in chemical vapour deposition, if it's over 30 or if a dose of the precursor by itself still deposits over a quarter as much after 200 to 1,900 s of it, on the shared steps, which lack any traps or routes that this cycle's add. That deposit may then still be changing, by tenfold or more. What one reactant deposits otherwise is named at about that share, and etching is a net loss of the metal. Such rates assume an endless supply of gas. Self-limited growth needn't be saturated, since the cycle may clear the residues that stop a reactant by itself. A window is where growth is self-limited, the metal's share of the deposit is within 9 at.% of the film's, the precursor doesn't go on depositing with its residues, and no foreign solid is named. One is named only if it's favoured at the end of every dose (in unlimited growth, of the precursor's), among the elements and the incomplete set of compounds, nearly all binary, that were calculated. The face also has to hold over one atom a nm² of each of its foreign elements, even if only in whole ligands, so a solid may be favoured within a window too. Of several, the one that gains most for each of its atoms is named, though another may be more stable. All four functionals put every checked deposition from a halide, a carbonyl or RuO4 too far uphill, by about half of its enthalpy's mean size, so a lack of growth, or etching, may be false even where they agree.", "doubt": "The precursor's carbon has no sink in the model's main runs, so any that stays shuts the face, and limits the growth by assumption. A lack of deposition by the precursor alone, or a window's upper end, is therefore no sign that it's stable. In the other limit, if its carbon can also become graphite with no barrier, which may be too easy, the precursor alone first goes on depositing at 625 °C in rev-vdW-DF2. Only bare C atoms and chains become graphite, so any other fragments can jam the face, and delay that by over 100 K.", "rev-vdW-DF2": {"outcomes": {"50 to 650 °C": "no growth of Mo, with solid C favoured"}, "°C": [100, 150, 200, 250, 300, 350, 400], "Mo in a cycle": [0, 0, 0, 0, 0, 0, 0.0054], "Mo from the precursor alone, with no sink for its carbon": [0, 0, 0, 0, 0, 0, 0], "Mo from the precursor alone, if its residues can form solids, and its carbon graphite, with no barrier": [0, 0, 0.011, 0, 0, 0, 0], "still_changing_in_the_last_cycle": "450 °C", "C left in broken ligands by its first dose": [5.0, 6.1, 9.4, 9.3, 9.2, 9.0, 9.0], "at_400_°C_where_the_cycles_give_no_growth": {"left_on_each_nm2": {"C2*": 4.7, "O*": 4.1, "C*": 0.74}, "most_limiting_step": "The face is still slowly filling with C, of which the doses remove less than they bring."}}, "r²SCAN+rVV10": {"outcomes": {"50 to 650 °C": "no growth of Mo, with solid C favoured"}, "°C": [100, 150, 200, 250, 300, 350, 400], "Mo in a cycle": [0, 0, 0, 0, 0, 0, 0], "Mo from the precursor alone, with no sink for its carbon": [0, 0, 0, 0, 0, 0, 0], "Mo from the precursor alone, if its residues can form solids, and its carbon graphite, with no barrier": [0, 0.014, 0.014, 0, 0, 0, 0], "still_changing_in_the_last_cycle": "500 °C", "C left in broken ligands by its first dose": [5.1, 5.8, 9.4, 9.3, 9.3, 9.1, 9.0], "at_400_°C_where_the_cycles_give_no_growth": {"left_on_each_nm2": {"O*": 5.2, "C2*": 4.4, "C*": 0.31}, "most_limiting_step": "The face is still slowly filling with C, of which the doses remove less than they bring."}}, "optB88-vdW": {"outcomes": {"50 to 650 °C": "no growth of Mo, with solid C favoured"}, "°C": [100, 150, 200, 250, 300, 350, 400], "Mo in a cycle": [0, 0, 0, 0, 0, 0, 0.0051], "Mo from the precursor alone, with no sink for its carbon": [0, 0, 0, 0, 0, 0, 0], "Mo from the precursor alone, if its residues can form solids, and its carbon graphite, with no barrier": [0, 0.0066, 0, 0, 0, 0], "still_changing_in_the_last_cycle": "450 °C", "C left in broken ligands by its first dose": [5.7, 9.7, 9.6, 9.3, 9.1, 8.8, 8.9], "at_400_°C_where_the_cycles_give_no_growth": {"left_on_each_nm2": {"C2*": 4.5, "O*": 4.2, "C*": 0.91}, "most_limiting_step": "The face is still slowly filling with C, of which the doses remove less than they bring."}}, "RPBE": {"outcomes": {"50 to 225 °C": "no growth of Mo, with solid C favoured", "250 to 650 °C": "no growth of Mo, with solid Mo2C favoured"}, "°C": [100, 150, 200, 250, 300, 350, 400], "Mo in a cycle": [0, 0, 0, 0, 0, 0, 0], "Mo from the precursor alone, with no sink for its carbon": [0, 0, 0, 0, 0, 0, 0], "Mo from the precursor alone, if its residues can form solids, and its carbon graphite, with no barrier": [0, 0, 0, 0, 0, 0, 0], "still_changing_in_the_last_cycle": "525 °C", "C left in broken ligands by its first dose": [5.4, 7.1, 6.7, 5.6, 4.7, 4.5, 4.4], "at_400_°C_where_the_cycles_give_no_growth": {"left_on_each_nm2": {"O*": 2.8, "C2*": 2.2, "C*": 0.42}, "most_limiting_step": "C2* + O* → CCO*, in the dose and purge of CH3CH(CH3)OH. Its barrier on the bare face is 2.70 eV. Made ten times faster both ways, it raises the growth a few cycles later from 0.0002 to 0.00049, the most of 1 tried that pile up no residue. Over the last 20 of 200 more cycles the mean growth is 0.00056 with that haste, and 0.0002 without."}}, "rev-vdW-DF2, if every adsorbate crowds every other": {"50 °C": "no growth of Mo, with solid C favoured", "75 °C": "no growth of Mo, with solid MoC favoured", "100 to 650 °C": "no growth of Mo, with solid C favoured"}}, "one_simulated_cycle": {"about": "Cycle 100 of rev-vdW-DF2's simulation at 400 °C, on each nm². Only the largest amounts are given.", "doses": [{"dose": "MoO2(acac)2", "gases_given_off_less_taken_up": {"H2(g)": 0.038, "CO(g)": 0.019, "MoO2(acac)2(g)": -0.0054}, "left_after_its_purge": {"C2*": 4.7, "O*": 4.1, "C*": 0.73}}, {"dose": "CH3CH(CH3)OH", "gases_given_off_less_taken_up": {"H2(g)": 0.053, "CH3CH(CH3)OH(g)": -0.053, "CH3C(CH3)O(g)": 0.053, "CO(g)": 0.024}, "left_after_its_purge": {"C2*": 4.7, "O*": 4.1, "C*": 0.74}}], "atoms_still_piling_up_in_each_cycle": {"C": 0.011}}, "simulated_window_up_to_400_°C": {"rev-vdW-DF2": "none", "r²SCAN+rVV10": "none", "optB88-vdW": "none", "RPBE": "none", "agreement": "No functional has one.", "rev-vdW-DF2, if every adsorbate crowds every other": "none"}}